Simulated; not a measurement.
{"series": "added H, on bare Cu(110)", "what_changes": "the coverage", "about": "These values are gathered from the members' own records, and the series may have further members that aren't given here. A pair of members is compared in the methods that have both. The methods disagree on it if two put it in opposite orders, each by more than any stated margin, and it's otherwise too close to tell if one is within that margin. Signs are counted likewise. A percentage is null where the mean size is within the margin. Agreement between methods doesn't show that they're right.", "quantities": [{"quantity": "the mean energy of 1/2 H₂(g) → H(surface), in eV", "methods_and_checks": ["r²SCAN+rVV10, on the lowest structures that a search on learned potentials and DFT's relaxations found. A mean or a change counts from the starting surface. RPBE and rev-vdW-DF2 are single points on the r²SCAN+rVV10 structures and lattice, and of those only rev-vdW-DF2 has dispersion. The cell keeps the untreated lattice, so a modified layer can be strained. Energies have no zero-point, thermal or spin–orbit terms, and none is a barrier. Against measurements, r²SCAN+rVV10 overbound atoms on metals by a mean 12% of their bonds (28% for halogens), where RPBE erred by 5%, and its shifts of levels were off by 38%. Both missed our marks."], "members": [{"member": "1.4 per nm², or 1/8 for each (1×1) cell of the unreconstructed face", "note": "The added atoms lie on the surface, and break none of its back bonds.", "r²SCAN+rVV10": -0.3, "RPBE": 0.02, "rev-vdW-DF2": -0.13}, {"member": "2.8 per nm², or 1/4 for each (1×1) cell of the unreconstructed face", "note": "The added atoms lie on the surface, and break none of its back bonds.", "r²SCAN+rVV10": -0.31, "RPBE": 0.01, "rev-vdW-DF2": -0.15}, {"member": "5.6 per nm², or 1/2 for each (1×1) cell of the unreconstructed face", "note": "The added atoms lie on the surface, and break none of its back bonds.", "r²SCAN+rVV10": -0.31, "RPBE": -0.01, "rev-vdW-DF2": -0.16}, {"member": "8.4 per nm², or 3/4 for each (1×1) cell of the unreconstructed face", "note": "The added atoms lie on the surface, and break none of its back bonds.", "r²SCAN+rVV10": -0.3, "RPBE": -0.03, "rev-vdW-DF2": -0.16}, {"member": "11.2 per nm², or 1 for each (1×1) cell of the unreconstructed face", "note": "The added atoms lie on the surface, and break none of its back bonds.", "r²SCAN+rVV10": -0.31, "RPBE": -0.04, "rev-vdW-DF2": -0.17}, {"member": "16.7 per nm², or 3/2 for each (1×1) cell of the unreconstructed face", "note": "Back bonds broken in the cell: 10. Added atoms that lie beneath a neighbour: 1. Atoms other than H, N, O, S and halogens that lie over 1.2 Å from the starting places that they best match: 2 Cu (up to 4.3 Å). New bonds among the surface's own atoms: 7 Cu–Cu. A structure with no broken back bond, and no added atom beneath a neighbour, is within 0.01 eV for each added atom, which is too near to rank.", "r²SCAN+rVV10": -0.22, "RPBE": 0.05, "rev-vdW-DF2": -0.08}, {"member": "22.3 per nm², or 2 for each (1×1) cell of the unreconstructed face", "note": "The added atoms lie on the surface, and break none of its back bonds.", "r²SCAN+rVV10": -0.12, "RPBE": 0.15, "rev-vdW-DF2": 0.0}], "agreement": {"margin": 0.03, "all methods": {"on_each_member's_sign": {"agree": 1, "disagree": 2, "too_close_to_tell": 4}, "on_each_pair's_order": {"agree": 10, "disagree": 0, "too_close_to_tell": 11}}, "RPBE against r²SCAN+rVV10": {"on_each_member's_sign": {"agree": 1, "disagree": 2, "too_close_to_tell": 4}, "on_each_pair's_order": {"agree": 10, "disagree": 0, "too_close_to_tell": 11}, "mean_difference": 0.289, "mean_absolute_difference_as_percent_of_the_mean_size": 108.0, "mean_absolute_difference_in_changes_between_members_as_percent_of_their_mean_size": 36.8}, "rev-vdW-DF2 against r²SCAN+rVV10": {"on_each_member's_sign": {"agree": 6, "disagree": 0, "too_close_to_tell": 1}, "on_each_pair's_order": {"agree": 11, "disagree": 0, "too_close_to_tell": 10}, "mean_difference": 0.146, "mean_absolute_difference_as_percent_of_the_mean_size": 54.5, "mean_absolute_difference_in_changes_between_members_as_percent_of_their_mean_size": 26.3}}}, {"quantity": "the change of the work function, in eV", "methods_and_checks": [{"for": ["1.4 per nm², or 1/8 for each (1×1) cell of the unreconstructed face", "2.8 per nm², or 1/4 for each (1×1) cell of the unreconstructed face", "5.6 per nm², or 1/2 for each (1×1) cell of the unreconstructed face", "8.4 per nm², or 3/4 for each (1×1) cell of the unreconstructed face", "11.2 per nm², or 1 for each (1×1) cell of the unreconstructed face", "22.3 per nm², or 2 for each (1×1) cell of the unreconstructed face"], "about": "r²SCAN+rVV10, on the lowest structures that a search on learned potentials and DFT's relaxations found. A mean or a change counts from the starting surface. RPBE and rev-vdW-DF2 are single points on the r²SCAN+rVV10 structures and lattice, and of those only rev-vdW-DF2 has dispersion. The cell keeps the untreated lattice, so a modified layer can be strained. Energies have no zero-point, thermal or spin–orbit terms, and none is a barrier. Against measurements, r²SCAN+rVV10 overbound atoms on metals by a mean 12% of their bonds (28% for halogens), where RPBE erred by 5%, and its shifts of levels were off by 38%. Both missed our marks."}, {"for": ["16.7 per nm², or 3/2 for each (1×1) cell of the unreconstructed face"], "about": "r²SCAN+rVV10, on the lowest structures that a search on learned potentials and DFT's relaxations found. A mean or a change counts from the starting surface. RPBE and rev-vdW-DF2 are single points on the r²SCAN+rVV10 structures and lattice, and of those only rev-vdW-DF2 has dispersion. The cell keeps the untreated lattice, so a modified layer can be strained. Energies have no zero-point, thermal or spin–orbit terms, and none is a barrier. Against measurements, r²SCAN+rVV10 overbound atoms on metals by a mean 12% of their bonds (28% for halogens), where RPBE erred by 5%, and its shifts of levels were off by 38%. Both missed our marks. A rebuilt layer's shift of levels depends on the structure that its search ended in, which all the methods share. In 76 such layers a second search moved it by a mean 22% (0.24 eV) in r²SCAN+rVV10, and by up to 2 eV, with a change of sign. It moved 78 plain overlayers' shifts by a mean 4%, and seven of those by 0.05 to 0.5 eV."}], "members": [{"member": "1.4 per nm², or 1/8 for each (1×1) cell of the unreconstructed face", "r²SCAN+rVV10": -0.01, "RPBE": -0.01, "rev-vdW-DF2": -0.01}, {"member": "2.8 per nm², or 1/4 for each (1×1) cell of the unreconstructed face", "r²SCAN+rVV10": -0.03, "RPBE": -0.02, "rev-vdW-DF2": -0.02}, {"member": "5.6 per nm², or 1/2 for each (1×1) cell of the unreconstructed face", "r²SCAN+rVV10": 0.15, "RPBE": 0.15, "rev-vdW-DF2": 0.12}, {"member": "8.4 per nm², or 3/4 for each (1×1) cell of the unreconstructed face", "r²SCAN+rVV10": 0.51, "RPBE": 0.5, "rev-vdW-DF2": 0.44}, {"member": "11.2 per nm², or 1 for each (1×1) cell of the unreconstructed face", "r²SCAN+rVV10": 0.71, "RPBE": 0.69, "rev-vdW-DF2": 0.61}, {"member": "16.7 per nm², or 3/2 for each (1×1) cell of the unreconstructed face", "r²SCAN+rVV10": 0.05, "RPBE": 0.07, "rev-vdW-DF2": 0.02}, {"member": "22.3 per nm², or 2 for each (1×1) cell of the unreconstructed face", "r²SCAN+rVV10": 1.24, "RPBE": 1.19, "rev-vdW-DF2": 1.07}], "agreement": {"margin": 0.03, "all methods": {"on_each_member's_sign": {"agree": 4, "disagree": 0, "too_close_to_tell": 3}, "on_each_pair's_order": {"agree": 19, "disagree": 0, "too_close_to_tell": 2}}, "RPBE against r²SCAN+rVV10": {"on_each_member's_sign": {"agree": 5, "disagree": 0, "too_close_to_tell": 2}, "on_each_pair's_order": {"agree": 20, "disagree": 0, "too_close_to_tell": 1}, "mean_difference": -0.00714, "mean_absolute_difference_as_percent_of_the_mean_size": 4.1, "mean_absolute_difference_in_changes_between_members_as_percent_of_their_mean_size": 4.9}, "rev-vdW-DF2 against r²SCAN+rVV10": {"on_each_member's_sign": {"agree": 4, "disagree": 0, "too_close_to_tell": 3}, "on_each_pair's_order": {"agree": 19, "disagree": 0, "too_close_to_tell": 2}, "mean_difference": -0.0557, "mean_absolute_difference_as_percent_of_the_mean_size": 15.2, "mean_absolute_difference_in_changes_between_members_as_percent_of_their_mean_size": 13.7}}}, {"quantity": "the energy to take off Cu(g), in eV", "methods_and_checks": ["r²SCAN+rVV10. Each value is one local removal from the lowest structure that a search found, with ligands from within 5 Å. What stays behind was only relaxed, so a value is an upper bound, and can jump by several eV between members with the atom that was within reach and how well its hole heals. All the methods share those structures, so their agreement doesn't make such a jump a trend in etching. None has been checked against a measurement. RPBE and rev-vdW-DF2 are single points on the r²SCAN+rVV10 structures and lattice, and of those only rev-vdW-DF2 has dispersion. The cell keeps the untreated lattice, so a modified layer can be strained. Energies have no zero-point, thermal or spin–orbit terms, and none is a barrier."], "members": [{"member": "1.4 per nm², or 1/8 for each (1×1) cell of the unreconstructed face", "note": "Bonds cut: 7 Cu–Cu and 1 Cu–H.", "r²SCAN+rVV10": 4.51, "RPBE": 3.27, "rev-vdW-DF2": 3.91}, {"member": "2.8 per nm², or 1/4 for each (1×1) cell of the unreconstructed face", "note": "Bonds cut: 7 Cu–Cu and 1 Cu–H.", "r²SCAN+rVV10": 4.52, "RPBE": 3.26, "rev-vdW-DF2": 3.91}, {"member": "5.6 per nm², or 1/2 for each (1×1) cell of the unreconstructed face", "note": "Bonds cut: 7 Cu–Cu and 1 Cu–H.", "r²SCAN+rVV10": 4.49, "RPBE": 3.21, "rev-vdW-DF2": 3.89}, {"member": "8.4 per nm², or 3/4 for each (1×1) cell of the unreconstructed face", "note": "Bonds cut: 7 Cu–Cu and 1 Cu–H.", "r²SCAN+rVV10": 4.33, "RPBE": 3.17, "rev-vdW-DF2": 3.79}, {"member": "11.2 per nm², or 1 for each (1×1) cell of the unreconstructed face", "note": "Bonds cut: 7 Cu–Cu and 2 Cu–H.", "r²SCAN+rVV10": 4.59, "RPBE": 3.43, "rev-vdW-DF2": 4.02}, {"member": "16.7 per nm², or 3/2 for each (1×1) cell of the unreconstructed face", "note": "Bonds cut: 5 Cu–Cu and 2 Cu–H.", "r²SCAN+rVV10": 4.21, "RPBE": 3.17, "rev-vdW-DF2": 3.69}, {"member": "22.3 per nm², or 2 for each (1×1) cell of the unreconstructed face", "note": "Bonds cut: 7 Cu–Cu and 4 Cu–H.", "r²SCAN+rVV10": 4.39, "RPBE": 3.17, "rev-vdW-DF2": 3.86}], "agreement": {"margin": 0.03, "all methods": {"on_each_member's_sign": {"agree": 7, "disagree": 0}, "on_each_pair's_order": {"agree": 14, "disagree": 0, "too_close_to_tell": 7}}, "RPBE against r²SCAN+rVV10": {"on_each_member's_sign": {"agree": 7, "disagree": 0}, "on_each_pair's_order": {"agree": 15, "disagree": 0, "too_close_to_tell": 6}, "mean_difference": -1.19, "mean_absolute_difference_as_percent_of_the_mean_size": 26.9, "mean_absolute_difference_in_changes_between_members_as_percent_of_their_mean_size": 61.0}, "rev-vdW-DF2 against r²SCAN+rVV10": {"on_each_member's_sign": {"agree": 7, "disagree": 0}, "on_each_pair's_order": {"agree": 17, "disagree": 0, "too_close_to_tell": 4}, "mean_difference": -0.567, "mean_absolute_difference_as_percent_of_the_mean_size": 12.8, "mean_absolute_difference_in_changes_between_members_as_percent_of_their_mean_size": 28.7}}}, {"quantity": "the energy to take off CuH(g), in eV", "methods_and_checks": ["r²SCAN+rVV10. Each value is one local removal from the lowest structure that a search found, with ligands from within 5 Å. What stays behind was only relaxed, so a value is an upper bound, and can jump by several eV between members with the atom that was within reach and how well its hole heals. All the methods share those structures, so their agreement doesn't make such a jump a trend in etching. None has been checked against a measurement. RPBE and rev-vdW-DF2 are single points on the r²SCAN+rVV10 structures and lattice, and of those only rev-vdW-DF2 has dispersion. The cell keeps the untreated lattice, so a modified layer can be strained. Energies have no zero-point, thermal or spin–orbit terms, and none is a barrier."], "members": [{"member": "1.4 per nm², or 1/8 for each (1×1) cell of the unreconstructed face", "note": "Bonds cut: 7 Cu–Cu and 2 Cu–H. It had 1 of its 1 ligand already.", "r²SCAN+rVV10": 4.16, "RPBE": 2.75, "rev-vdW-DF2": 3.43}, {"member": "2.8 per nm², or 1/4 for each (1×1) cell of the unreconstructed face", "note": "Bonds cut: 7 Cu–Cu and 3 Cu–H. It had none of its 1 ligand, and took 1 from other atoms.", "r²SCAN+rVV10": 4.1, "RPBE": 2.68, "rev-vdW-DF2": 3.38}, {"member": "5.6 per nm², or 1/2 for each (1×1) cell of the unreconstructed face", "note": "Bonds cut: 7 Cu–Cu and 3 Cu–H. It had none of its 1 ligand, and took 1 from other atoms.", "r²SCAN+rVV10": 4.11, "RPBE": 2.7, "rev-vdW-DF2": 3.41}, {"member": "8.4 per nm², or 3/4 for each (1×1) cell of the unreconstructed face", "note": "Bonds cut: 7 Cu–Cu and 1 Cu–H. It had 1 of its 1 ligand already.", "r²SCAN+rVV10": 3.99, "RPBE": 2.63, "rev-vdW-DF2": 3.32}, {"member": "11.2 per nm², or 1 for each (1×1) cell of the unreconstructed face", "note": "Bonds cut: 7 Cu–Cu and 2 Cu–H. It had 1 of its 1 ligand already.", "r²SCAN+rVV10": 4.13, "RPBE": 2.74, "rev-vdW-DF2": 3.45}, {"member": "16.7 per nm², or 3/2 for each (1×1) cell of the unreconstructed face", "note": "Bonds cut: 5 Cu–Cu and 2 Cu–H. It had 1 of its 1 ligand already.", "r²SCAN+rVV10": 3.42, "RPBE": 2.26, "rev-vdW-DF2": 2.84}, {"member": "22.3 per nm², or 2 for each (1×1) cell of the unreconstructed face", "note": "Bonds cut: 7 Cu–Cu and 4 Cu–H. It had 1 of its 1 ligand already.", "r²SCAN+rVV10": 3.67, "RPBE": 2.3, "rev-vdW-DF2": 3.06}], "agreement": {"margin": 0.03, "all methods": {"on_each_member's_sign": {"agree": 7, "disagree": 0}, "on_each_pair's_order": {"agree": 16, "disagree": 0, "too_close_to_tell": 5}}, "RPBE against r²SCAN+rVV10": {"on_each_member's_sign": {"agree": 7, "disagree": 0}, "on_each_pair's_order": {"agree": 17, "disagree": 0, "too_close_to_tell": 4}, "mean_difference": -1.36, "mean_absolute_difference_as_percent_of_the_mean_size": 34.5, "mean_absolute_difference_in_changes_between_members_as_percent_of_their_mean_size": 28.2}, "rev-vdW-DF2 against r²SCAN+rVV10": {"on_each_member's_sign": {"agree": 7, "disagree": 0}, "on_each_pair's_order": {"agree": 16, "disagree": 0, "too_close_to_tell": 5}, "mean_difference": -0.67, "mean_absolute_difference_as_percent_of_the_mean_size": 17.0, "mean_absolute_difference_in_changes_between_members_as_percent_of_their_mean_size": 21.5}}}]}